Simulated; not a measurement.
{"formula": "TlH2TeBr8", "space_group": "P-1", "property": "relaxed structure and formation energy", "method": {"name": "r²SCAN+rVV10", "program": "our DFT code", "known_error": "On molecular and organic crystals with hydrogen in our tests, none with a Hubbard U, it put 14 formation energies 0.1 eV per atom below their measured enthalpies, and made volumes 5% too small, on average. Its competing phases and elements may have used any of our builds. Put on one zero, their energies agreed within 0.13 meV per atom in nine of ten, but about one magnetic run in fifty ended in another state."}, "notes": ["The values with spin–orbit coupling rest on a further run, with no atom moved. All the others leave it out. In our tests on six compounds, our DFT code and VASP differed by 0.01 eV per atom on average in the coupling's effect on the formation energy.", "The hull is built from a list of measured and predicted phases of these elements, in the same method. Most of those were relaxed by a learned potential and then loosely by DFT, which in a few left the potential's cell as it was.", "Without spin–orbit coupling, which lowers free atoms of Tl, Pb, Bi and Po, the cohesive energy is too high.", "The states at the Fermi level are averaged over about 0.1 eV.", "A label such as Br1 counts that element's sites, in the structure's order.", "Through its 6 Br, Tl shares edges with 2 Te. Through its 6 Br, Te shares edges with 2 Tl.", "Our list of phases has no other structure of this formula, so none was compared."], "caution": "Some of these results are doubtful; see the notes after them.", "values": {"formation_energy_eV_per_atom": -0.367, "energy_above_hull_meV_per_atom": 72, "cohesive_energy_eV_per_atom": 2.15, "band_gap_eV": 0.0, "states_at_fermi_level_per_eV_per_atom": 0.33, "unenhanced_sommerfeld_coefficient_mJ_per_K2_per_mol_of_atoms": 0.78, "density_g_per_cm3": 4.48, "volume_Å3_per_atom": 30.06, "magnetic_order": "none", "formation_energy_with_spin_orbit_eV_per_atom": -0.352, "band_gap_with_spin_orbit_eV": 0.0, "states_at_fermi_level_with_spin_orbit_per_eV_per_atom": 0.34, "dimensions_of_bonding": 1, "is_polar": false, "nearest_neighbours_Å": {"H–Br": 1.49, "Te–Br": 2.71, "Tl–Br": 2.94}, "neighbours": {"Tl": "6 Br (2 at 2.94, 2 at 2.95 and 2 at 3.08 Å) [TlBr₆ octahedron, angles 86 to 94°]", "H": "1 Br at 1.49 Å, facing 1 Br at 2.16 Å (Br–H···Br 179°)", "Te": "6 Br (2 at 2.71, 2 at 2.72 and 2 at 2.73 Å) [TeBr₆ octahedron, angles 85 to 95°]", "Br1 and Br3": "1 Te at 2.72 to 2.73 Å and 1 Tl at 2.94 to 2.95 Å (Te–Br–Tl 89 to 90°)", "Br2": "1 H at 2.16 Å (bonded to another atom) and 1 Te at 2.71 Å", "Br4": "1 H at 1.49 Å and 1 Tl at 3.08 Å"}, "lowest_mixture_of_other_formulas": [{"formula": "HBr", "space_group": "Cmc2_1", "share_of_atoms": 0.333, "formation_energy_eV_per_atom": -0.264, "structure_is_from": "the Materials Project"}, {"formula": "TeBr4", "space_group": "I4_1/amd", "share_of_atoms": 0.312, "formation_energy_eV_per_atom": -0.402, "structure_is_by_analogy": true}, {"formula": "Tl2TeBr6", "space_group": "P2_1/c", "share_of_atoms": 0.188, "formation_energy_eV_per_atom": -0.688, "structure_is_by_analogy": true}, {"formula": "TlBr3", "space_group": "C2/m", "share_of_atoms": 0.167, "formation_energy_eV_per_atom": -0.577, "structure_is_by_analogy": true}], "energy_above_that_mixture_meV_per_atom": 72}, "structure": {"cell": {"a": 6.578, "b": 6.881, "c": 7.991, "alpha": 91.31, "beta": 91.03, "gamma": 86.35}, "sites": [["Tl", "1a", 0, 0, 0], ["H", "2i", 0.2536, 0.33, 0.7896], ["Te", "1b", 0, 0, 0.5], ["Br", "2i", 0.2495, 0.8147, 0.7301], ["Br", "2i", 0.2341, 0.3099, 0.5202], ["Br", "2i", 0.2561, 0.8261, 0.2693], ["Br", "2i", 0.2728, 0.3446, 0.9755]], "relaxed_in": "r²SCAN+rVV10", "before_relaxation": {"source": "a calculated one from the Alexandria database", "space_group": "P-1", "cell": {"a": 7.075, "b": 7.447, "c": 8.262, "alpha": 90.96, "beta": 90.19, "gamma": 90.7}, "sites": [["Tl", "1a", 0, 0, 0], ["H", "2i", 0.2529, 0.3152, 0.7818], ["Te", "1b", 0, 0, 0.5], ["Br", "2i", 0.2113, 0.8228, 0.7252], ["Br", "2i", 0.2326, 0.2948, 0.5315], ["Br", "2i", 0.2387, 0.8578, 0.271], ["Br", "2i", 0.2711, 0.3322, 0.9647]]}}, "notes_on_the_results": {"notes": ["DFT reaches this structure both by itself and after a learned potential has taken the relaxation's first steps. No distortion of lower symmetry was looked for, except any that an order of spins or orbitals brings, so the crystal may be unstable against one.", "The strongest bonds, judged by their lengths, form chains, and the shortest contact between those is H–Br at 3.37 Å. Between atoms other than H it is Br–Br at 3.79 Å.", "The formation energy is relative to hcp Tl, H₂ molecules, trigonal Te and solid Br₂.", "The Tl₂TeBr₆ in the mixture lies 5 meV per atom below a measured form, which is in space group P4/mnc (COD 1533512).", "No moments survive from a start with parallel spins. The first, coarse run had moments, which died in the relaxation.", "Its Fermi level lies about 0.3 eV above a gap of about 0.5 eV, with 1 electron between them for every 12 atoms, and about 0.3 eV below a gap of about 1.5 eV, with 1 hole between them for every 12 atoms.", "In our runs, under 1% of the halogen-rich crystals that began from a measured structure were metals without moments. So the real crystal may distort, split its valences or take moments, and have a gap, though HSE06 seldom opened one in such a metal's own structure."]}, "run_times": {"relaxation_and_ground_state": ["The learned potential PET-MAD, first guess at the structure, which DFT may not use (12 atoms): 15 s on 4 vCPUs (AMD EPYC).", "Our DFT code, r²SCAN+rVV10 single point, 4 runs (12 atoms): from 9 s (36 k-points, spin-polarised) to 14 s (60 k-points, spin-polarised, light settings) on 16 vCPUs (Intel Xeon), summing to 44 s.", "Our DFT code, r²SCAN+rVV10 relaxation, 5 runs (12 atoms): from 7 s (48 k-points, 2 steps) to 67 s (96 k-points, spin-polarised, 9 steps) on 16 vCPUs (Intel Xeon), summing to 3.0 min.", "Our DFT code, r²SCAN+rVV10 single point with band energies (12 atoms, 140 k-points, bands at 343 k-points): 21 s on 16 vCPUs (Intel Xeon).", "Our DFT code, r²SCAN+rVV10 single point with density of states (12 atoms, 60 k-points, 480-point k-mesh for the density of states): 13 s on 16 vCPUs (Intel Xeon).", "Our DFT code, r²SCAN+rVV10+SOC single point with density of states (12 atoms, 60 k-points, 480-point k-mesh for the density of states): 57 s on 16 vCPUs (Intel Xeon).", "Together these used 85 vCPU-minutes."]}}